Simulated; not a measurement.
{"formula": "Ti3RuIr2", "space_group": "P4/mmm", "property": "Mössbauer parameters", "of": {"nucleus": "99Ru"}, "method": {"name": "r²SCAN", "program": "dft", "known_error": "In our tests its isomer shifts missed 11 measured ones by 0.06 mm/s on average, of a range of 1.9."}, "notes": ["The parameters are for atoms at rest. Velocities are for the γ ray of 89.4 keV. The coupling is eQVzz, for the excited level's tabulated quadrupole moment Q of +231 mb (Stone, IAEA, INDC(NDS)-0833, 2021).", "The isomer shift is against Ru metal, from the density at the nucleus by a straight line that is fitted to the measured shifts of 11 sites. Four of those are complex ions, which we calculated in salts of our own choice. We haven't compared this nucleus's calculated couplings with measured ones.", "Spin–orbit coupling is left out, which can move the gradients at and beside Ir. In our tests it moved some heavy elements' by next to nothing, and Bi's in Bi₂Se₃ by over half."], "structure": {"cell": {"a": 2.99, "c": 9.895}, "sites": [["Ti", "1a", 0, 0, 0], ["Ti", "2g", 0, 0, 0.3421], ["Ru", "1d", 0.5, 0.5, 0.5], ["Ir", "2h", 0.5, 0.5, 0.1772]], "relaxed_in": "r²SCAN", "starting_structure": "a calculated one from the Alexandria database"}, "values": {"sites": {"Ru": {"isomer_shift_mm_per_s": 0.11, "quadrupole_coupling_mm_per_s": 0.65, "Vzz_1e21_V_per_m2": 8.34, "asymmetry": 0, "Vzz_axis": "along c"}}}, "ground_state": {"method": "r²SCAN", "program": "dft", "energy_above_hull_meV_per_atom": 49, "magnetic_order": "none"}, "notes_on_the_results": {"notes": ["By Löwdin's projections, Ru's d orbitals hold 7.43 electrons, and dxy + dx²−y² − (dxz + dyz)/2 − dz² is −0.04, with z along the axis of Vzz. These counts move charge from anions to cations, so they compare only between sites with like neighbours, and to about 0.03 electron. A positive imbalance makes Vzz more positive, but uneven p orbitals, which aren't counted, often outweigh it."]}, "run_times": {"this_property": ["r²SCAN single point with electric field gradients (6 atoms, 4,332 k-points): 11 s on 16 vCPUs (AMD EPYC).", "r²SCAN single point with electric field gradients (6 atoms, 2,048 k-points): 20 s on 4 vCPUs (AMD EPYC).", "r²SCAN single point (6 atoms, 972 k-points): 14 s on 4 vCPUs (AMD EPYC).", "Together these used 5.2 vCPU-minutes."]}}